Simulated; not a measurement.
{"formula": "K4Ta2S11", "space_group": "P-1", "property": "Bader charges", "method": {"name": "r²SCAN+rVV10, with Bader's analysis of the density", "program": "our DFT code", "known_error": "In our tests on over 100 crystals, our DFT code's and VASP's mean charges of an element differed by 0.01 e in the median, and by about 0.3 e at most, in perchlorates, where our DFT code's match a calculation with all the electrons."}, "notes": ["Sites are numbered by element in the order of the structure's list, and are given only where an element's atoms differ by 0.05 e or more.", "A Bader charge is not an oxidation state: in a salt it's usually smaller, and in an alloy it also counts how the atoms share the space.", "Our own script averages the atoms' charges, and gives any maximum of the density on a bond between two like atoms of a non-metal or metalloid to those atoms.", "The values leave out spin–orbit coupling.", "The remaining notes are on the crystal's structure and ground state.", "The gap in r²SCAN+rVV10 is typically 20 to 30% too narrow, by our tests."], "values": {"mean_charges_e": {"K": 0.84, "Ta": 2.13, "S": -0.69}, "charges_of_unlike_sites_e": {"S1": -1.07, "S2": -0.55, "S3": -1.02, "S4": -0.57, "S5": -0.58, "S6": -0.57, "S7": -1.04, "S8": -0.53, "S9": -0.54, "S10": -0.61, "S11": -0.51}, "mean_basin_volumes_Å3": {"K": 20.9, "Ta": 12.0, "S": 29.7}}, "structure": {"cell": {"a": 7.424, "b": 11.392, "c": 11.392, "alpha": 68.21, "beta": 86.92, "gamma": 82.06}, "sites": [["K", "2i", 0.0344, 0.2987, 0.1782], ["K", "2i", 0.2384, 0.8628, 0.5081], ["K", "2i", 0.2535, 0.828, 0.0678], ["K", "2i", 0.2952, 0.4611, 0.3887], ["Ta", "2i", 0.1585, 0.3618, 0.806], ["Ta", "2i", 0.251, 0.1342, 0.6646], ["S", "2i", 0.0129, 0.3157, 0.6369], ["S", "2i", -0.0071, 0.9995, 0.253], ["S", "2i", 0.1023, 0.5759, 0.1108], ["S", "2i", 0.173, 0.1269, 0.9138], ["S", "2i", 0.2207, 0.5626, 0.6363], ["S", "2i", 0.2684, 0.8978, 0.7665], ["S", "2i", 0.2803, 0.1569, 0.4594], ["S", "2i", 0.3294, 0.2161, 0.9932], ["S", "2i", 0.3485, 0.5219, 0.8094], ["S", "2i", 0.456, 0.2901, 0.6718], ["S", "2i", 0.4408, 0.9028, 0.2571]], "relaxed_in": "r²SCAN+rVV10", "starting_structure": "a calculated one from the Materials Project"}, "ground_state": {"method": "r²SCAN+rVV10", "program": "our DFT code", "energy_above_hull_meV_per_atom": 0, "magnetic_order": "none"}, "notes_on_the_results": {"notes": ["The basins leave out 2% of the cell, where the density is under 0.001 electrons per bohr³."]}, "run_times": {"this_property": ["Our DFT code, r²SCAN+rVV10 single point with Bader charges (34 atoms, 45 k-points): 39 s on 16 vCPUs (AMD EPYC)."]}}